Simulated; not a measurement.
{"film": "amorphous Ga₂O₃", "guest": "Sc", "charge": "+3", "method": "Plane-wave PAW DFT in our DFT code, at Γ, in fixed periodic cells with one added atom of the guest. Many starts were proposed by a learned potential, and r²SCAN found every structure here, with a cutoff of 330 eV, coarse grids and a held total spin. Energies are single points at those structures, with a free spin and the program's search for lower electronic states, in r²SCAN, r²SCAN+rVV10 and PBEsol at 570 eV, and in HSE06 and DD-PBE0 at 510 eV. (The cutoffs are smooth, and the program's warnings quote their upper ends, 10% higher.) Another method may prefer another site, spin or path than r²SCAN's. DD-PBE0 is PBE0 with 1/ε∞ of exact exchange, here 0.29. A full shell with a wide gap was tested for a magnetic state only in r²SCAN. There is no spin–orbit coupling, and no thermal or zero-point term. A cell's highest filled and lowest empty Kohn–Sham levels are given where they lie at the guest, shifted for its images, which can put them outside the gap.", "cells": "The film is modelled by 6 periodic cells, with no surface, which were chosen from 8 for a low energy and a wide gap. First the learned potential PET-MAD-S 1.6 quenched them from the melt at a median rate of about 50 K/ps, with springs to keep hot anions from pairing. r²SCAN, in an earlier build of our DFT code, then aged each by keeping whichever of over 100 local disturbances lowered it, and r²SCAN+rVV10 relaxed it to zero stress. This record uses 2 of them.", "check_against_measurements": "This film and charge haven't been checked. In the method's main check, which it missed, singly charged ions' barriers in SiO₂ and As₂Se₃ were about a quarter too low. Six looser comparisons were from 56% too low to 31% too high, and four disputed or doubtful measurements were missed by factors of 2 to 9.", "known_errors": "Cells' barriers scatter by a median 21% of their mean. A missed chain leaves a barrier too high, and a missed site too low. Searched twice as hard from another seed, 11 barriers under 2.8 eV moved by a mean of 7% (37% at worst). Higher ones are usually too high: 11 moved by a mean of 12% (39% at worst), mostly downwards. The RPA, at r²SCAN's structures, differed from 113 full shells' barriers by a mean of 4%, and VASP's r²SCAN from 14 barriers by 1%. In cells four times as large, 9 barriers at charge +1 moved by a mean of 1.4%, and 3 other saddles weren't found again. Real films have rarer and deeper traps, and other defects, than a few small cells do.", "film_alone": {"atoms_in_a_cell": {"Ga": 42, "O": 63}, "density_g_per_cm3": 5.33, "r²SCAN_permittivity_at_Γ_as_a_median_of_three_cells": {"static": 11.27, "optical": 3.47}, "gap_at_Γ_eV": {"r²SCAN": 2.6, "r²SCAN+rVV10": 2.55, "PBEsol": 1.95, "HSE06": 3.78, "DD-PBE0": 4.93}}, "definitions": "A cell's barrier is the highest top on the lowest chain of hops found that takes the guest from its lowest site to a site at least 10 Å away, and counts from the lowest site. The search, in r²SCAN, pulled the guest from the low sites in many directions, ran elastic bands between some of them, converged the saddles that mattered, and relaxed to both sides of each. The other methods were run only at the first site and r²SCAN's one or two highest tops, so they can miss their own highest. It's that atom's own barrier, with no field and no other defect. The charge is the whole cell's, and the barrier has no correction for its images. The film's strain energy is that of its atoms as they stand, with the guest taken away, over the untouched film. Its lasting change compares the last site with the first, each emptied and relaxed. Two of the film's atoms count as bonded up to 0.33 Å over their covalent radii's sum, unless both are Si, Ge, B or P and they share two or more N, O or C neighbours. A bond is listed as broken or made only if their distance also changes by over 0.5 Å, and a metal's contacts with metals, Si or Ge aren't listed.", "this_charge's_mean_energy_over_the_stablest_at_mid-gap_eV": {"r²SCAN": 0.0, "HSE06": 0.0}, "mean_barrier_eV": {"r²SCAN": 3.79, "r²SCAN+rVV10": 3.81, "PBEsol": 3.6, "HSE06": 3.76, "DD-PBE0": 3.76}, "methods_spread_percent_of_r²SCAN's": 6, "methods_agree_on_the_cells'_order": true, "rates": {"about": "log₁₀ of the rate a second of such a move, from each method's mean barrier, with an assumed prefactor of 10¹³ a second, no field, and the film and the charge unchanged. An error of 0.2 eV is 1.5 powers of ten at 400 °C.", "100 °C": {"r²SCAN": -38.2, "r²SCAN+rVV10": -38.5, "PBEsol": -35.6, "HSE06": -37.8, "DD-PBE0": -37.8, "r²SCAN's_slowest_and_fastest_cells": [-39.8, -36.7]}, "400 °C": {"r²SCAN": -15.4, "r²SCAN+rVV10": -15.5, "PBEsol": -14.0, "HSE06": -15.2, "DD-PBE0": -15.2, "r²SCAN's_slowest_and_fastest_cells": [-16.3, -14.5]}}, "by_cell": {"cell 1": {"search": "6 paths that a learned potential proposed, 194 pulls and 17 bands met 128 sites and 27 converged saddles, in 8,808 force calls, of which the last 4,751 gained little or nothing.", "barrier_eV": {"r²SCAN": 3.68, "r²SCAN+rVV10": 3.67, "PBEsol": 3.44, "HSE06": 3.74, "DD-PBE0": 3.75}, "r²SCAN": {"lowest_site": {"film's_bonds_changed": {"broken": {"Ga–O": 8}, "made": {"Ga–O": 5}}, "neighbours_Å": "O 1.97, O 2.04, O 2.07, O 2.10, O 2.24, O 2.34", "guest's_Bader_charge_e": 2.11, "cell's_moment_μB": 0, "film's_strain_energy_eV": 4.42, "atoms_within_3.6_Å_of_the_guest_xyz": "O 0.36 -1.87 -0.51; O -1.22 0.32 -1.61; O -1.72 -0.63 0.97; O -0.59 1.92 0.60; O 1.94 0.53 -0.99; O 1.29 0.60 1.86; Ga 1.80 -1.39 -1.66; Ga 1.21 2.42 1.25; Ga -2.31 1.46 1.45; Ga -3.08 -0.82 -0.50; Ga 0.12 0.02 3.24; Ga -1.52 -2.17 2.00; O 0.83 -0.65 -3.17; Ga -1.01 -0.52 -3.19; O -3.28 1.09 -0.17; O -0.05 -1.77 3.00; Ga 1.92 2.11 -2.03; O 1.22 3.24 -0.66; Ga -0.80 -3.35 -0.79; Ga -2.62 1.64 -1.80"}, "highest_top": {"distance_from_the_lowest_site_Å": 8.2, "film's_bonds_changed_since_then": {"broken": {"Ga–O": 10}, "made": {"Ga–O": 9}}, "neighbours_Å": "O 1.98, O 2.05, O 2.09, O 2.15, O 2.19, O 2.33", "guest's_Bader_charge_e": 2.09, "cell's_moment_μB": 0, "film's_strain_energy_eV": 7.22, "atoms_within_3.6_Å_of_the_guest_xyz": "O 0.63 1.33 1.32; O 0.08 -1.53 1.36; O -1.73 1.17 -0.17; O 0.27 0.56 -2.05; O 2.16 -0.39 -0.13; O -1.46 -1.37 -1.19; Ga 2.12 0.12 1.61; Ga -1.62 0.28 -2.36; Ga -2.54 -1.61 0.28; Ga -1.25 2.65 0.93; Ga 1.57 -0.46 -2.72; Ga 0.11 -3.27 0.50; O 0.58 3.30 -1.07"}, "hops": [{"top_eV": 1.9, "neighbours_at_the_top_Å": "O 1.94, O 2.10, O 2.12, O 2.13, O 2.48, O 2.82", "next_site_eV": 0.93, "neighbours_there_Å": "O 2.01, O 2.09, O 2.18, O 2.18, O 2.26, O 2.29, O 2.54, O 2.92", "guest_moves_Å": 2.5, "film's_largest_move_Å": 0.5}, {"top_eV": 1.59, "neighbours_at_the_top_Å": "O 2.01, O 2.08, O 2.15, O 2.23, O 2.30, O 2.36, O 2.47, O 2.69", "next_site_eV": 0.66, "neighbours_there_Å": "O 2.08, O 2.10, O 2.19, O 2.26, O 2.30, O 2.31, O 2.33, O 2.35", "guest_moves_Å": 0.2, "film's_largest_move_Å": 3.4, "lesser_sites_passed": 3}, {"top_eV": 3.25, "neighbours_at_the_top_Å": "O 1.96, O 2.02, O 2.06, O 2.08, O 2.14, O 2.58, O 2.95", "next_site_eV": 1.71, "neighbours_there_Å": "O 1.98, O 2.00, O 2.02, O 2.06, O 2.28", "guest_moves_Å": 3.4, "film's_largest_move_Å": 2.9, "lesser_sites_passed": 1}, {"top_eV": 2.6, "neighbours_at_the_top_Å": "O 1.89, O 2.15, O 2.15, O 2.19, O 2.38, O 2.74", "next_site_eV": 0.27, "neighbours_there_Å": "O 1.96, O 2.01, O 2.02, O 2.09", "guest_moves_Å": 2.6, "film's_largest_move_Å": 2.6, "lesser_sites_passed": 1}, {"top_eV": 1.75, "neighbours_at_the_top_Å": "O 1.92, O 1.95, O 2.00, O 2.81", "next_site_eV": 0.65, "neighbours_there_Å": "O 2.00, O 2.05, O 2.07, O 2.13, O 2.40, O 2.52", "guest_moves_Å": 2.7, "film's_largest_move_Å": 1.1, "lesser_sites_passed": 2}, {"top_eV": 3.68, "neighbours_at_the_top_Å": "O 1.98, O 2.05, O 2.09, O 2.15, O 2.19, O 2.33", "next_site_eV": 2.36, "neighbours_there_Å": "O 1.98, O 2.10, O 2.10, O 2.16, O 2.18, O 2.24, O 2.86", "guest_moves_Å": 4.6, "film's_largest_move_Å": 1.5, "lesser_sites_passed": 11}], "film's_bonds_changed_at_the_end": {"broken": {"Ga–O": 9}, "made": {"Ga–O": 11}}, "lasting_change_in_the_film_eV": -0.71}}, "cell 2": {"search": "11 paths that a learned potential proposed, 406 pulls and 17 bands met 221 sites and 64 converged saddles, in 17,727 force calls, of which the last 4,320 gained little or nothing.", "barrier_eV": {"r²SCAN": 3.91, "r²SCAN+rVV10": 3.95, "PBEsol": 3.76, "HSE06": 3.79, "DD-PBE0": 3.78}, "r²SCAN": {"lowest_site": {"film's_bonds_changed": {"broken": {"Ga–O": 11}, "made": {"Ga–O": 15}}, "neighbours_Å": "O 2.08, O 2.11, O 2.17, O 2.18, O 2.22, O 2.24", "guest's_Bader_charge_e": 2.18, "cell's_moment_μB": 0, "film's_strain_energy_eV": 5.42, "atoms_within_3.6_Å_of_the_guest_xyz": "O -1.74 0.72 -0.88; O -0.88 0.43 1.87; O 0.42 2.08 -0.46; O 0.13 -0.99 -1.94; O 2.10 -0.16 0.71; O -0.91 -1.89 0.78; Ga 0.24 -2.75 -1.61; Ga -1.43 -1.22 2.59; Ga -1.92 2.54 -0.64; Ga 2.49 1.36 1.64; Ga -3.22 -0.34 -0.53; O 1.26 -3.09 -0.09; Ga 1.12 2.56 -2.12; Ga -2.45 1.38 2.16"}, "highest_top": {"distance_from_the_lowest_site_Å": 1.7, "film's_bonds_changed_since_then": {"broken": {"Ga–O": 14}, "made": {"Ga–O": 11}}, "neighbours_Å": "O 1.95, O 2.03, O 2.04, O 2.05, O 2.43, O 2.73", "guest's_Bader_charge_e": 2.17, "cell's_moment_μB": 0, "film's_strain_energy_eV": 9.37, "atoms_within_3.6_Å_of_the_guest_xyz": "O 0.02 1.74 0.88; O 0.22 -1.97 -0.46; O 1.65 0.16 -1.18; O -1.97 0.11 0.53; O 1.63 -0.41 1.76; O -1.06 0.84 -2.37; Ga -2.01 1.96 0.95; Ga 1.00 2.98 0.04; Ga 2.17 -1.55 -1.69; Ga 0.10 -3.19 0.83; Ga -0.48 -2.98 -1.92"}, "hops": [{"top_eV": 3.91, "neighbours_at_the_top_Å": "O 1.95, O 2.03, O 2.04, O 2.05, O 2.43, O 2.73", "next_site_eV": 1.1, "neighbours_there_Å": "O 1.98, O 1.99, O 2.02, O 2.05, O 2.44, O 2.58", "guest_moves_Å": 2.7, "film's_largest_move_Å": 3.0, "lesser_sites_passed": 7}, {"top_eV": 3.83, "neighbours_at_the_top_Å": "O 1.96, O 1.97, O 2.03, O 2.08, O 2.84", "next_site_eV": 2.67, "neighbours_there_Å": "O 2.00, O 2.04, O 2.04, O 2.15, O 2.17, O 2.73", "guest_moves_Å": 3.0, "film's_largest_move_Å": 1.4, "lesser_sites_passed": 1}, {"top_eV": 3.68, "neighbours_at_the_top_Å": "O 1.98, O 2.05, O 2.10, O 2.10, O 2.19, O 2.33", "next_site_eV": 2.85, "neighbours_there_Å": "O 1.98, O 2.03, O 2.11, O 2.12, O 2.31, O 2.40", "guest_moves_Å": 0.6, "film's_largest_move_Å": 2.3, "lesser_sites_passed": 1}, {"top_eV": 3.61, "neighbours_at_the_top_Å": "O 1.95, O 1.96, O 2.06, O 2.50, O 2.61, O 2.65, O 2.80", "next_site_eV": 2.2, "neighbours_there_Å": "O 2.06, O 2.07, O 2.13, O 2.14, O 2.19, O 2.25", "guest_moves_Å": 2.9, "film's_largest_move_Å": 1.9, "lesser_sites_passed": 5}, {"top_eV": 3.53, "neighbours_at_the_top_Å": "O 1.95, O 1.97, O 1.97, O 2.55, O 2.63, O 2.72, O 2.82", "next_site_eV": 2.43, "neighbours_there_Å": "O 1.97, O 1.97, O 1.98, O 1.99, O 2.72", "guest_moves_Å": 1.8, "film's_largest_move_Å": 1.0}, {"top_eV": 3.54, "neighbours_at_the_top_Å": "O 1.92, O 1.96, O 1.96, O 2.42, O 2.61, O 2.82", "next_site_eV": 1.82, "neighbours_there_Å": "O 1.92, O 1.97, O 2.12, O 2.26, O 2.46, O 2.64", "guest_moves_Å": 4.1, "film's_largest_move_Å": 2.9, "lesser_sites_passed": 6}], "film's_bonds_changed_at_the_end": {"broken": {"Ga–O": 14}, "made": {"Ga–O": 14}}, "lasting_change_in_the_film_eV": -0.28}}}, "run_times": ["further relaxations at one charge, in r²SCAN at the searches' cutoff, in our DFT code, 2 runs (106 atoms): 53 to 66 s each on one H100.", "a stretch of the search for hops, in r²SCAN at the searches' cutoff, in our DFT code, 5 runs (106 atoms): 385 to 792 s each on one H100.", "searches for saddles and their ends with a learned potential, and not DFT, 4 runs (106 atoms): 324 to 482 s each on one shared H100.", "saddles from proposed paths, in r²SCAN at the searches' cutoff, in our DFT code, 2 runs (106 atoms): 106 to 194 s each on one H100.", "bands that could complete a lower chain, in r²SCAN at the searches' cutoff, in our DFT code, 2 runs (106 atoms): 29 to 42 s each on one H100.", "single points in r²SCAN, with the search for lower states, in our DFT code, 8 runs (105 to 106 atoms): 49 to 489 s each on 8 vCPUs (AMD EPYC 9755).", "single points in r²SCAN, then r²SCAN+rVV10, then PBEsol, with the search for lower states, in our DFT code, 5 runs (106 atoms): 103 to 142 s each on 8 vCPUs (AMD EPYC 9755).", "single points in HSE06, then DD-PBE0, with the search for lower states, in our DFT code, 5 runs (106 atoms): 14 to 23 s each on one H100.", "relaxations of the film with the guest taken out, in r²SCAN at the searches' cutoff, in our DFT code, 2 runs (105 atoms): 335 to 448 s each on 4 vCPUs (AMD EPYC 9755)."]}